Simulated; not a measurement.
{"film": "amorphous InGaZnO₄", "defect": "two H in an oxygen vacancy", "series": "Pairs of H in oxygen vacancies in amorphous InGaZnO₄, from site to site", "method": "Plane-wave PAW DFT in our DFT code, at the one k-point (¼, ¼, ¼) and at the film's own fixed lattice. r²SCAN found the structures, with the middle of a smooth cutoff at 330 eV in the searches and then at 540 eV. HSE06, DD-PBE0 and HISS are single points at those structures, at 510 eV. DD-PBE0 has 1/ε∞ = 0.276 of exact exchange, by the film's calculated ε∞, and HISS is a double range-separated hybrid. An even number of electrons was relaxed without spin, and then tested for a lower magnetic state in r²SCAN, but in the hybrids only at saddles with a narrow gap. \"HSE06, relaxed\" is no single point, but has each structure converged again in HSE06. At each charge DFT relaxed starting structures about the site, and for a full shell that stayed there a learned potential proposed more. The lowest form at the site was taken, which needn't be the lowest in the cell. Where hops were searched, it then settled, step by step, into any lower minimum that it reaches with its electrons kept, either over less than 0.2 eV or, if that minimum is no hop away, by a way no higher than its lowest hop. Values are for the settled form unless they say otherwise. At charge 0 only forms with both H on metals were searched, and others may lie lower. At +2, which was searched less widely, the pair is H₂, or one H on metal with a hydroxyl near it. A formation energy has the Fermi level at the conduction edge, counts O from ½O₂ and H from ½H₂ at rest, and has Kumagai and Oba's correction for a charge's images. A level (q/q′) is the Fermi level at which those charges tie. Levels are counted from the same method's conduction edge in the perfect cell, with its atoms at rest, so a negative one is in the gap and a positive one in the band. That edge is at Γ, from a 2×2×2 mesh. Electrons that spread over more than a quarter of the atoms are the band's, and give no value. Atoms' shares and charges, lengths and harmonic wavenumbers are r²SCAN's. A free energy adds the ideal gas and three modes for each atom that comes or goes, and no other change in the film's vibrations or edges. To see whether the glass itself had relaxed, each full shell's form was undone, with any missing O put back in the best of up to 25 holes. A form one hop away wasn't, and may include such a gain. It's the end of one of the lowest few hops, and others may end lower. In, Ga and Zn count as bonded to O within 2.65, 2.35 and 2.5 Å, and to H within 2.45, 2.2 and 2.25. A bond to O is broken or made if it passes that by 0.15 Å on both sides. Coordinates are in Å from the O, the vacant site, the H or the middle of two H.", "film's_making": "The film is modelled by 8 cubic, periodic and stoichiometric cells of 168 atoms, with no surface and no hydrogen of their own. A learned potential cooled each from a melt, at 10 K/ps from 1,900 to 700 K, at no pressure. r²SCAN relaxed the cells to zero pressure, though a cube keeps a shear stress of about 1 GPa, and aged them: it put a vacancy (neutral, and +2) or a proton at each O, or a hydride beside each metal atom, relaxed, undid that and relaxed again, and kept any form that was over 0.04 eV lower with no O–O or metal–metal bond. A wider search can still find lower ones. A sputtered or ALD film isn't made so, and its structure may differ.", "known_errors": "At 34 sites r²SCAN's search was repeated with twice the effort and another seed. Of their 60 forms, 49 kept their energy within 0.05 eV. Seven came out lower, by up to 0.4 eV (about 30% of r²SCAN's gap), and four higher, by up to 0.75. Forms in five compositions were relaxed again in cells eight times as large, in r²SCAN at the lower cutoff and with no new search. Some bare vacancies then gave their electrons to the band, and fell by 0.4 to 1.5 eV (30% of r²SCAN's gap or more), so the small cell can hold forms that a film wouldn't. They were all three neutral ones whose filled level lay within 0.3 eV of the conduction edge, three of 13 from there to 0.7, and seven of nine at +1 within 0.6, but none of 13 deeper forms. With electrons kept at the defect, 39 levels moved by 0.05 eV (root mean square; 4% of that gap), and 81 formation energies by 0.06, but 20 others, in which more than five atoms move over 0.5 Å, by 0.18 (15%). At the same structures, 16 r²SCAN levels differed in VASP by 0.04 eV, and 40 formation energies by 0.07 (root mean squares; 3 and 5% of the gap). From each method's conduction edge, 29 levels lay on average 0.57 eV higher in r²SCAN than in the RPA with G₀W₀'s edge, and 0.40 higher in HSE06 (19 and 14% of G₀W₀'s gap). DD-PBE0's and HISS's differed from the RPA's by 2 and 5% of it (root mean squares), though their gaps are 17% wider.", "lab_check": "We found no measured thermodynamic level or formation energy of this defect in an amorphous film, so those and their trends with composition are unchecked. HSE06's gap of amorphous InGaZnO₄ is 21% under measured ones, and DD-PBE0's and HISS's are 8 to 9% over.", "cell": {"atoms": "In24 Ga24 Zn24 O96", "side_Å": 12.93, "film's_density_g/cm³": 5.84}, "site": "cell 1, site 94 (In3), an O that was chosen at random, apart from its cell's others", "that_O_in_the_perfect_film": {"its_metals_(and_how_many_O_each_has)": "In at 2.05 Å (5 O), In at 2.06 Å (5 O), In at 2.12 Å (5 O)", "Bader_charge_e": -1.28, "electron's_potential_energy_over_the_mean_at_O_eV": 0.17, "atoms_within_3.5_Å_xyz": "O 0.00 0.00 0.00; In 0.17 1.89 0.77; In -1.61 -0.49 -1.19; In 1.76 -1.16 -0.20; O 0.63 0.85 2.60; O 0.70 -2.42 -1.41; Zn 0.93 1.42 -2.40; O 2.48 0.36 -1.54; O -2.86 -0.37 0.59; O 0.25 2.73 -1.18; O 1.32 -2.16 1.67; O -0.51 0.28 -3.03; In -0.03 -1.12 2.88; O -2.54 1.48 -1.37; O -1.29 -2.47 1.98; O -1.81 2.84 0.84"}, "cell's_gap_eV": {"r²SCAN": 1.29, "HSE06": 2.4, "DD-PBE0": 3.35, "HISS": 3.29, "HSE06, relaxed": 2.44}, "calculated_static_permittivity_in_the_correction": 13.1, "charges": [{"charge": "+2", "starting_structures": "31, of which 3 went to another place or bonding", "hydrogen_is": "one H on metal and a hydroxyl", "hydrogen": [{"nearest_O_Å": 2.446, "its_metals": "In at 1.78 Å (4 O), In at 2.06 Å (5 O)", "other_H_Å": 2.726, "Bader_charge_e": -0.45}, {"nearest_O_Å": 1.055, "next_O_Å": 1.41, "between_those_O_Å": 2.46, "nearest_O's_metals": "Ga at 1.84 Å (4 O), In at 2.13 Å (5 O)", "other_H_Å": 2.726, "Bader_charge_e": 0.64}], "from_the_chosen_site_Å": 1.4, "film's_change": {"furthest_move": "O by 1.06 Å", "move_over_0.5_Å": "4 O", "bonds_broken": "3 In–O and 3 Zn–O", "bonds_made": "2 In–O and 1 Zn–O"}, "atoms_within_3.5_Å_xyz": "H 0.89 0.80 -0.65; H -0.89 -0.80 0.65; O -1.67 0.08 -0.13; O -0.44 -1.51 1.28; In -0.48 -0.01 -1.97; O 1.06 -1.42 -1.68; Ga -1.80 1.91 0.50; In 1.21 -0.63 2.30; In 1.35 2.38 0.03; O 1.80 1.32 1.87; O 2.38 -1.67 0.93; O -1.47 1.95 -1.96; O -1.25 1.83 2.29; In 2.94 -0.81 -1.19; O -0.64 3.35 0.16", "H's_wavenumbers_cm⁻¹": [2096, 1683, 1358, 1080, 733, 612], "formation_energy_eV": {"r²SCAN": 2.05, "HSE06": 2.11, "DD-PBE0": 2.91, "HISS": 2.94, "HSE06, relaxed": 2.17}, "of_which_the_images'_correction_in_r²SCAN_eV": 0.34, "to_add_for_a_free_energy_eV": {"for its H, against 0.05 bar of H₂": {"100 °C": 0.7}, "note": "Those two gases can't be in equilibrium together. In H₂, water sets a far lower potential for O, which wasn't calculated."}}, {"charge": "+1", "starting_structures": "2, of which 1 trapped their charge elsewhere in the film and 1 gave electrons to the conduction band", "no_form": "r²SCAN found none here, and the hybrids weren't tried."}, {"charge": "0", "starting_structures": "39", "hydrogen_is": "one H on metal and a hydroxyl", "hydrogen": [{"nearest_O_Å": 0.983, "next_O_Å": 1.73, "between_those_O_Å": 2.66, "nearest_O's_metals": "In at 2.15 Å (5 O), In at 2.20 Å (6 O)", "other_H_Å": 3.296, "Bader_charge_e": 0.6}, {"nearest_O_Å": 2.615, "its_metals": "In at 1.84 Å (4 O), In at 1.96 Å (5 O)", "other_H_Å": 3.296, "Bader_charge_e": -0.47}], "trapped_electrons": {"of_the_highest_filled_level": "In with 3 O has 43% (and gains 1.09 e)"}, "from_the_chosen_site_Å": 1.32, "film's_change": {"furthest_move": "Ga by 1.36 Å", "move_over_0.5_Å": "1 Ga, 9 O, 3 Zn and 3 In", "bonds_broken": "5 In–O, 3 Ga–O and 2 Zn–O", "bonds_made": "6 In–O, 3 Ga–O and 3 Zn–O"}, "atoms_within_3.5_Å_xyz": "H -1.33 -0.57 0.78; H 1.33 0.57 -0.78; O -1.94 0.15 1.07; O -0.39 -2.02 0.93; In -0.55 -0.79 -2.07; In 0.85 2.21 -0.10; In 0.91 -0.88 2.14; O 1.39 1.16 1.76; O 2.27 -1.77 0.84; In 2.93 -0.57 -0.83; O 1.63 -1.94 -1.89; Zn 1.08 -3.02 -0.16; O -0.96 3.09 0.35", "H's_wavenumbers_cm⁻¹": [3314, 1538, 1070, 832, 751, 670], "trapped_electrons'_Kohn–Sham_level_eV": {"r²SCAN": -0.47, "HSE06": -1.0, "DD-PBE0": -1.83, "HISS": -1.45, "HSE06, relaxed": -1.21}, "formation_energy_eV": {"r²SCAN": 2.97, "HSE06": 2.83, "DD-PBE0": 2.86, "HISS": 3.22, "HSE06, relaxed": 2.81}, "formation_energy_at_the_chosen_site,_before_it_settles_eV": {"r²SCAN": 3.71, "HSE06": 3.55, "DD-PBE0": 3.54, "HISS": 3.69, "HSE06, relaxed": 3.55}, "to_add_for_a_free_energy_eV": {"note": "Those two gases can't be in equilibrium together. In H₂, water sets a far lower potential for O, which wasn't calculated."}}], "level_(+2/0)_from_the_conduction_edge_eV": {"r²SCAN": 0.46, "HSE06": 0.36, "DD-PBE0": -0.03, "HISS": 0.14, "HSE06, relaxed": 0.32}, "stable_charge_at_the_conduction_edge,_before_any_hop": {"r²SCAN": "+2", "HSE06": "+2", "DD-PBE0": "0", "HISS": "+2", "HSE06, relaxed": "+2"}, "those_methods_agree_on_it": false, "formation_energy_of_this_site's_vacancy_with_no_H,_before_any_settling_elsewhere,_by_charge_eV": {"+2": {"r²SCAN": 2.99, "HSE06": 3.13, "DD-PBE0": 3.97, "HISS": 4.09, "HSE06, relaxed": 3.18}, "0": {"r²SCAN": 3.42, "HSE06": 3.25, "DD-PBE0": 3.34, "HISS": 3.85, "HSE06, relaxed": 3.25}}, "energy_of_filling_it_from_H₂,_for_each_H,_with_electrons_at_the_conduction_edge_eV": {"from charge 0 to 0": {"r²SCAN": 0.14, "HSE06": 0.15, "DD-PBE0": 0.1, "HISS": -0.08, "HSE06, relaxed": 0.15}, "from charge +2 to 0": {"r²SCAN": 0.36, "HSE06": 0.21, "DD-PBE0": -0.22, "HISS": -0.2, "HSE06, relaxed": 0.18}}, "notes": ["At charge 0, it settled outside the places or the bonding that were searched, and the values are for where it went.", "At charge 0, the film doesn't go back once the defect is undone, but in r²SCAN stays 0.37 eV over where it began."], "note_on_the_runs": "A run of rough relaxations has up to four, with the time of all and the steps of the longest.", "run_times": ["rough r²SCAN relaxations of a search, in our DFT code, 18 runs (168 to 169 atoms): 51 to 1,359 s each on 4 vCPUs (AMD EPYC, Intel Xeon).", "relaxations with a learned potential, and not DFT, 2 runs (169 atoms): 6 to 9 s each on one shared H100.", "rough r²SCAN relaxations of a search, in our DFT code, 10 runs (168 to 169 atoms): 14 to 33 s each on one H200.", "rough r²SCAN relaxations of a search, in our DFT code, 28 runs (168 to 169 atoms): 65 to 882 s each on 8 vCPUs (AMD EPYC).", "r²SCAN relaxation and single point, in our DFT code, 5 runs (168 to 169 atoms): 186 to 291 s each on 8 vCPUs (AMD EPYC, Intel Xeon).", "single points in HSE06, DD-PBE0, HISS, with the search for lower states, in our DFT code, 3 runs (168 to 169 atoms): 38 to 60 s each on one H200.", "HSE06 relaxation and single point, in our DFT code, 3 runs (168 to 169 atoms): 20 to 24 s each on one H200.", "r²SCAN force constants by finite differences, in our DFT code, 3 runs (168 to 169 atoms): 167 to 677 s each on 8 vCPUs (AMD EPYC).", "single points in HSE06, DD-PBE0, HISS, with the search for lower states, in our DFT code (169 atoms): 42 s on one H100.", "HSE06 relaxation and single point, in our DFT code (169 atoms): 25 s on one H100.", "the molecule O₂ in each method, in our DFT code (2 atoms): 231 s on 8 vCPUs (AMD EPYC).", "the molecule H₂ in each method, in our DFT code (2 atoms): 114 s on 8 vCPUs (AMD EPYC).", "single points in r²SCAN, HSE06, DD-PBE0, HISS, with the search for lower states, in our DFT code (168 atoms): 117 s on one H200.", "single points in HSE06, with the search for lower states, in our DFT code (168 atoms): 53 s on one H200."]}